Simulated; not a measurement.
{"formula": "La4Y5", "space_group": "I4/mmm", "property": "relaxed structure and formation energy", "method": {"name": "r²SCAN", "program": "dft", "known_error": "On alloys and other crystals with few anions or none in our tests, it missed measured formation enthalpies by 0.05 eV per atom and volumes by 1.5% on average. Its competing phases and elements may have used any of our builds. Put on one zero, their energies agreed within 0.13 meV per atom in nine of ten, but about one magnetic run in fifty ended in another state."}, "notes": ["A learned potential took the relaxation's first steps, and DFT finished it. No distortion of lower symmetry was looked for, except any that an order of spins or orbitals brings, so the crystal may be unstable against one.", "The hull is built from a list of measured and predicted phases of these elements, in the same method. Most of those were relaxed by a learned potential and then loosely by DFT, which in a few left the potential's cell as it was.", "In our tests the cohesive energies of 22 transition metals missed by 0.4 eV per atom on average, and a compound carries its elements' errors in proportion.", "The states at the Fermi level are averaged over about 0.1 eV.", "A label such as Y1 counts that element's sites, in the structure's order.", "The formation energy is relative to double hcp La and hcp Y (ferromagnetic in r²SCAN, unlike the real metal; the moments lower that metal by about 40 meV per Y atom).", "Our list of phases has no other structure of this formula, so none was compared.", "r²SCAN can give a metal moments that are too large, or that the real one lacks, and can choose the wrong order."], "structure": {"cell": {"a": 10.974, "c": 5.366}, "sites": [["La", "8h", 0.3355, 0.3355, 0], ["Y", "2a", 0, 0, 0], ["Y", "8i", 0.3383, 0, 0]], "relaxed_in": "r²SCAN", "before_relaxation": {"source": "a calculated one from the Alexandria database", "space_group": "I4/mmm", "cell": {"a": 10.924, "c": 5.181}, "sites": [["La", "8h", 0.3332, 0.3332, 0], ["Y", "2a", 0, 0, 0], ["Y", "8i", 0.3352, 0, 0]]}}, "values": {"formation_energy_eV_per_atom": 0.036, "energy_above_hull_meV_per_atom": 36, "cohesive_energy_eV_per_atom": 4.0, "band_gap_eV": 0.0, "states_at_fermi_level_per_eV_per_atom": 0.91, "unenhanced_sommerfeld_coefficient_mJ_per_K2_per_mol_of_atoms": 2.15, "density_g_per_cm3": 5.14, "volume_Å3_per_atom": 35.9, "magnetic_order": "ferrimagnetic", "kind_of_order_is_decided_in_this_method": true, "net_moment_μB_per_formula_unit": 0.77, "dimensions_of_bonding": 3, "is_polar": false, "nearest_neighbours_Å": {"Y–Y": 3.55, "La–La": 3.61, "La–Y": 3.68}, "neighbours": {"La": "4 La (2 at 3.61 and 2 at 3.77 Å) and 8 Y (2 at 3.68, 2 at 3.70 and 4 at 3.75 Å) [cuboctahedron]", "Y1": "8 La at 3.70 Å and 4 Y at 3.71 Å [cuboctahedron]", "Y2": "6 Y (1 at 3.55, 4 at 3.67 and 1 at 3.71 Å) and 6 La (2 at 3.68 and 4 at 3.75 Å) [cuboctahedron]"}, "lowest_mixture_of_other_formulas": [{"formula": "Y", "share_of_atoms": 0.556}, {"formula": "La", "share_of_atoms": 0.444}], "energy_above_that_mixture_meV_per_atom": 36}, "notes_on_the_results": {"notes": ["The relaxed crystal is itself among the listed phases, one from Alexandria."]}, "run_times": {"relaxation_and_ground_state": ["The learned potential PET-MAD, first guess at the structure, which DFT may not use (9 atoms): 11 s on 4 vCPUs (AMD EPYC).", "r²SCAN single point, 9 runs (9 atoms): from 12 s (160 k-points, light settings) to 2.1 min (160 k-points, spin-polarised, light settings) on 4 vCPUs (AMD EPYC), summing to 7.6 min.", "r²SCAN single point, 6 runs (18 atoms, spin-polarised, light settings): from 14 s (80 k-points) to 90 s (96 k-points) on 16 vCPUs (AMD EPYC), summing to 3.7 min.", "r²SCAN relaxation, 2 runs (9 atoms, spin-polarised): 28 s (320 k-points, 3 steps) and 29 s (160 k-points, 6 steps) on 16 vCPUs (AMD EPYC).", "r²SCAN single point with band energies (9 atoms, 320 k-points, bands at 82 k-points, spin-polarised): 33 s on 16 vCPUs (AMD EPYC).", "Together these used 1.9 vCPU-hours."]}}